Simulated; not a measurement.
{"material": "amorphous Hf₀.₈La₀.₂O₁.₉ on Si₃Ge", "family": "amorphous insulators on silicon, germanium and other cubic channels", "design": {"channel": "Si3Ge", "host": "Hf", "guest": "La", "share": 0.2, "nitrogen": 0}, "what": "one cell of amorphous Hf₀.₈La₀.₂O₁.₉", "formula": "Hf24La6O57", "method": "Quenched from the melt with the learned potential PET-MAD, which also gave the vibrations, and relaxed with its cell in r²SCAN (our DFT code). The gap with vibrations is from one snapshot, so its difference from the gap at rest is noisy. A gap is at Γ. It passes over one filled level for every 20 anions, and up to as many empty ones that are spread over fewer than ten atoms. The optical permittivity is from r²SCAN in VASP.", "check_against_measurements": {"summary": "This method failed its check, against internal photoemission from one group on 12 channels and photoemission from seven groups on silicon. Between channels, a change in the insulator's conduction edge over the channel's valence edge was 0.68 eV off (root mean square), where 0.5 was allowed and predicting no change gives 0.70. A change of insulator was 0.69 eV off for electrons, against 0.64, and 0.87 for holes, against 0.92. Without silica, both were about twice as far off as predicting no change. Against internal photoemission, the conduction edges of insulators other than silica lay 0.5 eV too low on silicon, on average, and 0.5 eV too high on germanium. Barriers for holes were 0.7 eV too high on average, and Al₂O₃'s and HfO₂'s on silicon 0.9 to 2.3 eV too high. Nine of the alloy channels weren't compared, SiGe among them. The channel's gap, which the barrier for electrons subtracts, is unchecked, as are the density, the permittivity and the bonds.", "properties": {}}, "caveats": ["By our own rule, a cell is partly crystallised if its cations' strongest Bragg peak is over half a perfect crystal's. Glassy ones have 0.15 to 0.4 of it, and some lie between.", "The hybrid's gaps of these glasses can miss those of real films by about 2 eV either way. Silica's is 9.9 eV against a measured 8.9 (Afanas'ev and Stesmans, 2000)."], "quench_ps": 13.8, "partly_crystallised": false, "density_g_cm3": 8.404, "optical_permittivity_zz": 4.137, "gap_ev": {"r2scan": 4.371, "hse06": 5.421, "dielectric_dependent_pbe0": 6.098, "dielectric_dependent_pbe0_with_vibrations": 5.846}, "cations": {"Hf": {"anions_around": 6.167, "median_bond_angstrom": 2.087}, "La": {"anions_around": 8.5, "median_bond_angstrom": 2.575}}, "largest_force_left_ev_angstrom": 0.011, "structure_from_learned_potential": {"lattice_angstrom": [[10.612, 0.0, 0.0], [0.0, 10.612, 0.0], [0.0, 0.0, 10.612]], "sites_fractional": [["Hf", 0.0481, 0.8118, 0.563], ["O", 0.7245, 0.5079, 0.6347], ["O", 0.3673, 0.6981, 0.3178], ["Hf", 0.3031, 0.3434, 0.6875], ["O", 0.8905, 0.7002, 0.5927], ["O", 0.0082, 0.6927, 0.2343], ["O", 0.4801, 0.9979, 0.3165], ["O", 0.9732, 0.112, 0.1379], ["Hf", 0.709, 0.6725, 0.5423], ["O", 0.292, 0.4764, 0.5259], ["O", 0.4966, 0.3372, 0.6049], ["La", 0.5457, 0.229, 0.2157], ["Hf", 0.4932, 0.8995, 0.7245], ["O", 0.5827, 0.0579, 0.7896], ["La", 0.9531, 0.1042, 0.4185], ["O", 0.6824, 0.405, 0.1603], ["O", 0.3803, 0.4588, 0.8181], ["Hf", 0.691, 0.3791, 0.9592], ["Hf", 0.4623, 0.1288, 0.9212], ["O", 0.6301, 0.3679, 0.3933], ["Hf", 0.2576, 0.8386, 0.9225], ["Hf", 0.622, 0.9755, 0.4535], ["O", 0.8409, 0.863, 0.1076], ["O", 0.4266, 0.7115, 0.6692], ["O", 0.7932, 0.6294, 0.1341], ["Hf", 0.6859, 0.3258, 0.5777], ["O", 0.8587, 0.3174, 0.4479], ["O", 0.92, 0.0816, 0.6328], ["O", 0.9506, 0.186, 0.8542], ["Hf", 0.9752, 0.2926, 0.0077], ["O", 0.6747, 0.8029, 0.3727], ["O", 0.2979, 0.9103, 0.7546], ["Hf", 0.7893, 0.1095, 0.7621], ["O", 0.3225, 0.2041, 0.8255], ["O", 0.8824, 0.6952, 0.9046], ["La", 0.5604, 0.6086, 0.2482], ["O", 0.3535, 0.6758, 0.952], ["Hf", 0.791, 0.051, 0.1081], ["O", 0.5193, 0.5877, 0.47], ["O", 0.5984, 0.0518, 0.0744], ["O", 0.6482, 0.8512, 0.6041], ["Hf", 0.9675, 0.867, 0.9208], ["Hf", 0.812, 0.4255, 0.3002], ["O", 0.1213, 0.3645, 0.7071], ["O", 0.5178, 0.2945, 0.9919], ["Hf", 0.4611, 0.9302, 0.1414], ["O", 0.7856, 0.5963, 0.3756], ["O", 0.6152, 0.5594, 0.9509], ["Hf", 0.9898, 0.5809, 0.0669], ["O", 0.2599, 0.1922, 0.5785], ["O", 0.5766, 0.7855, 0.1144], ["O", 0.3645, 0.1129, 0.1002], ["O", 0.4248, 0.9334, 0.945], ["O", 0.7826, 0.2262, 0.0339], ["O", 0.9331, 0.8805, 0.4073], ["O", 0.7173, 0.2868, 0.7746], ["O", 0.1575, 0.2523, 0.0553], ["La", 0.1258, 0.0924, 0.7354], ["Hf", 0.1995, 0.726, 0.2344], ["O", 0.0984, 0.7425, 0.9984], ["O", 0.4486, 0.9762, 0.5494], ["Hf", 0.4742, 0.6176, 0.8288], ["Hf", 0.7118, 0.7295, 0.9873], ["O", 0.8651, 0.4471, 0.9404], ["O", 0.5985, 0.7726, 0.8378], ["Hf", 0.3174, 0.6618, 0.518], ["Hf", 0.3059, 0.0693, 0.4505], ["O", 0.0881, 0.4645, 0.9481], ["O", 0.1713, 0.7532, 0.4228], ["Hf", 0.8453, 0.7709, 0.2802], ["O", 0.809, 0.9776, 0.9064], ["O", 0.7443, 0.0598, 0.2952], ["O", 0.4249, 0.4327, 0.2376], ["O", 0.2691, 0.8803, 0.1347], ["O", 0.3974, 0.2241, 0.3795], ["La", 0.2935, 0.4247, 0.034], ["O", 0.9539, 0.4131, 0.1756], ["O", 0.1722, 0.078, 0.3106], ["O", 0.1433, 0.9818, 0.5371], ["Hf", 0.1723, 0.0806, 0.1248], ["La", 0.9906, 0.5281, 0.7353], ["Hf", 0.4389, 0.4018, 0.4304], ["O", 0.1559, 0.6675, 0.6405], ["O", 0.0302, 0.8726, 0.7512], ["O", 0.126, 0.9854, 0.9577], ["O", 0.1841, 0.5614, 0.1545], ["O", 0.6914, 0.1268, 0.5573]]}, "structure_after_r2scan": {"lattice_angstrom": [[10.517, -0.03, -0.06], [-0.03, 10.822, -0.017], [-0.06, -0.017, 10.468]], "sites_fractional": [["Hf", 0.053, 0.814, 0.5636], ["O", 0.7276, 0.5106, 0.6383], ["O", 0.3635, 0.6873, 0.309], ["Hf", 0.2988, 0.3457, 0.6834], ["O", 0.8888, 0.7079, 0.5898], ["O", 0.0062, 0.6799, 0.2506], ["O", 0.4838, 0.9981, 0.3162], ["O", 0.9736, 0.1183, 0.1404], ["Hf", 0.7051, 0.6745, 0.5443], ["O", 0.2901, 0.4744, 0.5196], ["O", 0.495, 0.3388, 0.6038], ["La", 0.5506, 0.2252, 0.2161], ["Hf", 0.4951, 0.8999, 0.7259], ["O", 0.586, 0.0568, 0.7925], ["La", 0.9563, 0.1023, 0.4207], ["O", 0.6858, 0.4047, 0.1606], ["O", 0.3796, 0.4594, 0.816], ["Hf", 0.6876, 0.3794, 0.96], ["Hf", 0.4598, 0.129, 0.9196], ["O", 0.6307, 0.3674, 0.3927], ["Hf", 0.2529, 0.8423, 0.9177], ["Hf", 0.6266, 0.9766, 0.4552], ["O", 0.8435, 0.8629, 0.1101], ["O", 0.426, 0.7135, 0.6618], ["O", 0.7926, 0.6292, 0.1354], ["Hf", 0.686, 0.3285, 0.5813], ["O", 0.8607, 0.3208, 0.458], ["O", 0.9186, 0.06, 0.6385], ["O", 0.9505, 0.1958, 0.8489], ["Hf", 0.9732, 0.2943, 0.0094], ["O", 0.6759, 0.802, 0.3749], ["O", 0.2997, 0.9136, 0.7491], ["Hf", 0.7879, 0.111, 0.7618], ["O", 0.3203, 0.2069, 0.8233], ["O", 0.8823, 0.6937, 0.9032], ["La", 0.5609, 0.6049, 0.2445], ["O", 0.3435, 0.6803, 0.9398], ["Hf", 0.7941, 0.0502, 0.1057], ["O", 0.519, 0.5845, 0.4679], ["O", 0.6005, 0.0504, 0.0732], ["O", 0.6508, 0.8548, 0.6061], ["Hf", 0.9664, 0.8612, 0.9258], ["Hf", 0.8131, 0.4261, 0.308], ["O", 0.118, 0.3718, 0.7032], ["O", 0.5168, 0.2906, 0.9911], ["Hf", 0.4648, 0.9286, 0.1395], ["O", 0.7802, 0.5947, 0.378], ["O", 0.6077, 0.5574, 0.9518], ["Hf", 0.9891, 0.5762, 0.0729], ["O", 0.2533, 0.1945, 0.5764], ["O", 0.5771, 0.7841, 0.1125], ["O", 0.3658, 0.1119, 0.0981], ["O", 0.4236, 0.934, 0.9414], ["O", 0.7797, 0.2251, 0.0333], ["O", 0.9378, 0.8835, 0.4043], ["O", 0.7161, 0.2878, 0.7754], ["O", 0.1581, 0.2535, 0.056], ["La", 0.1255, 0.0918, 0.7392], ["Hf", 0.1947, 0.7284, 0.2277], ["O", 0.0945, 0.7504, 0.0228], ["O", 0.4536, 0.9828, 0.5518], ["Hf", 0.4678, 0.6186, 0.8225], ["Hf", 0.7093, 0.7202, 0.986], ["O", 0.8614, 0.4482, 0.9437], ["O", 0.5972, 0.7683, 0.8357], ["Hf", 0.3157, 0.6584, 0.5097], ["Hf", 0.3074, 0.071, 0.4534], ["O", 0.0846, 0.4646, 0.9486], ["O", 0.1805, 0.7697, 0.4201], ["Hf", 0.8467, 0.7694, 0.283], ["O", 0.8201, 0.9833, 0.9066], ["O", 0.7481, 0.0599, 0.2969], ["O", 0.4253, 0.4284, 0.2318], ["O", 0.2732, 0.8822, 0.1343], ["O", 0.3987, 0.2224, 0.3785], ["La", 0.2926, 0.424, 0.033], ["O", 0.9542, 0.413, 0.1808], ["O", 0.1722, 0.0781, 0.3118], ["O", 0.1426, 0.9851, 0.54], ["Hf", 0.1734, 0.0838, 0.1246], ["La", 0.9827, 0.5284, 0.7293], ["Hf", 0.437, 0.3996, 0.4261], ["O", 0.1535, 0.6617, 0.6285], ["O", 0.0526, 0.856, 0.763], ["O", 0.1231, 0.9872, 0.9604], ["O", 0.1824, 0.5618, 0.1535], ["O", 0.6944, 0.1311, 0.5595]]}, "run_times": ["r²SCAN and HSE06 on the channel's crystal in our DFT code (8 atoms): 120 s on 16 vCPUs (Intel Xeon).", "melt, quench and vibrations of the glass with PET-MAD, 6 runs (87 atoms): 775 to 842 s each on 4 vCPUs (Intel Xeon).", "r²SCAN relaxation of the glass in our DFT code, 6 runs (87 atoms): 113 to 552 s each on 16 vCPUs (AMD EPYC, Intel Xeon).", "levels of the glass in our DFT code, once with HSE06 and twice with dielectric-dependent PBE0, 6 runs (87 atoms): 281 to 565 s each on 16 vCPUs (AMD EPYC).", "melt and quench of the insulator on the channel with PET-MAD, 10 runs (220 atoms): 665 to 1,392 s each on 16 vCPUs (AMD EPYC, Intel Xeon).", "r²SCAN relaxation of the stack in our DFT code, 10 runs (220 atoms): 301 to 466 s each on 16 vCPUs (AMD EPYC, Intel Xeon)."]}